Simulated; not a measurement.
{"formula": "Y2TiIr2", "space_group": "C2/c", "property": "Mössbauer parameters", "of": {"nucleus": "193Ir"}, "method": {"name": "r²SCAN", "program": "dft", "known_error": "These runs use's own PAW data, which differ from the ground state's."}, "notes": ["Spin–orbit coupling is left out, which can move the gradients at and beside Ir. In our tests it moved some heavy elements' by next to nothing, and Bi's in Bi₂Se₃ by over half."], "values": {"sites": {"Ir": {"isomer_shift_mm_per_s": 2.26, "quadrupole_splitting_mm_per_s": -3.87, "Vzz_1e21_V_per_m2": -23.6, "asymmetry": 0.62, "Vzz_axis": "towards a neighbouring Ir"}}}, "structure": {"cell": {"a": 10.052, "b": 5.658, "c": 7.596, "beta": 102.42}, "sites": [["Y", "8f", 0.1464, 0.1332, 0.1456], ["Ti", "4e", 0, 0.6039, 0.25], ["Ir", "8f", 0.1338, 0.3576, 0.5003]], "relaxed_in": "r²SCAN", "starting_structure": "a calculated one from the Alexandria database"}, "ground_state": {"method": "r²SCAN", "program": "dft", "energy_above_hull_meV_per_atom": 25, "magnetic_order": "none"}, "notes_on_the_results": {"notes": ["The parameters are for atoms at rest. Velocities are for the γ ray of 73 keV. The splitting has the sign of eQVzz, for the ground level's tabulated quadrupole moment Q of +751 mb (Stone, IAEA, INDC(NDS)-0833, 2021).", "By Löwdin's projections in the DFT code, Ir's d orbitals hold 8.09 electrons, and dxy + dx²−y² − (dxz + dyz)/2 − dz² is +0.11, with z along the axis of Vzz. These counts move charge from anions to cations, so they compare only between sites with like neighbours, and to about 0.03 electron. A positive imbalance makes Vzz more positive, but uneven p orbitals, which aren't counted, often outweigh it.", "The isomer shift is against Ir metal, from the density at the nucleus by a straight line that is fitted to the measured shifts of 7 sites. So few sites make the known error itself unsure, and five of them are complex ions, which we calculated in salts of our own choice."]}, "run_times": {"this_property": ["r²SCAN single point with electric field gradients (10 atoms, 2,025 k-points): 2.5 min on 16 vCPUs (Intel Xeon).", "r²SCAN single point with electric field gradients on a coarser k-mesh as a check (10 atoms, 968 k-points): 2.8 min on 4 vCPUs (Intel Xeon).", "r²SCAN single point (10 atoms, 450 k-points): 18 s on 16 vCPUs (AMD EPYC).", "Together these used 56 vCPU-minutes."]}}